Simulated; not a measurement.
{"formula": "Na2SrNpO4", "space_group": "P2/m", "property": "magnetic ground state among collinear orders", "method": {"name": "r²SCAN", "program": "dft", "known_error": "On compounds of Ce, Yb and the actinides in our tests, it told rightly whether a magnet has a net moment or is an antiferromagnet in 29 of 41, and gave moments to 30 of 43 that have no magnetic order."}, "notes": ["The moments are spins alone, and a site's is that within a sphere whose radius is about 0.4 of its atom's shortest bond.", "The values with spin–orbit coupling rest on a further run, with no atom moved and the spins started along c. All the others leave it out. A small change in an actinide's spin doesn't show that the coupling matters little.", "A partly filled 5f shell has several states in r²SCAN, and a calculation can end in one that is up to 0.1 eV per atom above the lowest, with another gap and another ranking of the magnetic orders.", "The moments on neptunium are the spins alone, without the orbital moment, which opposes the spin and is usually as large or larger. The real moments on neptunium, and their order, may be quite different, or they may vanish.", "The fillings of the 5f orbitals in these states weren't compared, so some of the difference between them may not be a coupling of the spins.", "r²SCAN puts the filled 5f levels of neptunium too high and the empty ones too low, so the real gap may be much wider than r²SCAN's, as it was by 1.5 to 2 eV in our tests of three dioxides."], "caution": "Some of these results are doubtful; see the notes after them.", "values": {"magnetic_order": "ferromagnetic", "kind_of_order_is_decided_in_this_method": true, "net_moment_μB_per_formula_unit": 3.0, "magnetisation_T": 0.29, "site_moments_μB": {"Np": 2.56}, "with_spin_orbit": {"sizes_of_spin_moments_μB": {"Np": 2.42}, "net_spin_moment_μB_per_formula_unit": 2.87}, "without_it_on_the_same_k_points": {"sizes_of_spin_moments_μB": {"Np": 2.55}, "net_spin_moment_μB_per_formula_unit": 3.0}, "list_of_orders": [{"order": "spins opposed in none of the Np–Np pairs at 3.54 Å, half at 5.90 Å and none at 6.20 Å", "energy_meV_per_magnetic_atom": -0.3}, {"order": "spins opposed in none of the Np–Np pairs at 3.54 Å, all at 5.90 Å and all at 6.20 Å", "energy_meV_per_magnetic_atom": -0.1}, {"order": "spins opposed in none of the Np–Np pairs at 3.54 Å, half at 5.90 Å and half at 6.20 Å", "energy_meV_per_magnetic_atom": 0.0}, {"order": "parallel spins", "energy_meV_per_magnetic_atom": 0}, {"order": "spins opposed in all of the Np–Np pairs at 3.54 Å, all at 5.90 Å and all at 6.20 Å", "energy_meV_per_magnetic_atom": 1.1}]}, "structure": {"cell": {"a": 5.899, "b": 3.542, "c": 6.205, "beta": 110.96}, "sites": [["Na", "1a", 0, 0, 0], ["Na", "1f", 0, 0.5, 0.5], ["Sr", "1e", 0.5, 0.5, 0], ["Np", "1g", 0.5, 0, 0.5], ["O", "2m", 0.286, 0, 0.7221], ["O", "2n", 0.2775, 0.5, 0.2771]], "relaxed_in": "r²SCAN", "starting_structure": "a calculated one from the Alexandria database"}, "ground_state": {"method": "r²SCAN", "program": "dft", "energy_above_hull_meV_per_atom": 18}, "notes_on_the_results": {"notes": ["By their coarse meshes of k-points, the list's energies can be several meV off.", "This is the lowest state found from 14 collinear starts. The list's distances and energies, per Np, are from rougher runs with fewer k-points, on the structure relaxed from parallel spins. With the two compared states relaxed and with the full k-points, the best other state (spins opposed in none of the pairs at 3.54 Å, all at 5.90 Å and all at 6.20 Å) lies 108 meV per Np higher. The list leaves out further states, from +0.1 up."]}}